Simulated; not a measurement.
{"formula": "Zr3Mn8Si", "space_group": "Cm", "property": "plasma frequency and Fermi velocity", "method": {"name": "r²SCAN", "program": "The DFT code and BoltzTraP2 26.3.1", "known_error": "In our tests on 28 metals, its plasma frequencies missed the measured ones by 13% in the median and were mostly too high, most of all in the magnets Fe and FeSn, at 1.7 and 2.6 times the measured."}, "notes": ["BoltzTraP2 interpolated the bands from 1134 irreducible k-points. The sums over the Fermi surface are at 300 K, without spin–orbit coupling. The plasma frequency is Drude's, unscreened. All electrons are taken to have one mean free path λ, which isn't calculated. Correlations that make electrons heavier are left out.", "These are the figures of the magnetic order that is given, and can change much with that order.", "The remaining notes are on the crystal's structure and ground state.", "A non-collinear magnetic order, of which none was calculated, may be lower.", "r²SCAN can give a metal moments that are too large, or that the real one lacks, and can choose the wrong order.", "r²SCAN's large moments on Mn made several metals' volumes over 5% too large in our tests."], "values": {"plasma_frequency_eV": 1.27, "rms_fermi_velocity_1e5_m_per_s": 1.31, "resistivity_times_mean_free_path_1e-16_ohm_m2": 46.5, "lowest_plasma_frequency_eV": 0.83, "highest_plasma_frequency_eV": 1.79, "resistivity_times_mean_free_path_along_best_axis_1e-16_ohm_m2": 28.1, "resistivity_times_mean_free_path_along_worst_axis_1e-16_ohm_m2": 81.2}, "structure": {"cell": {"a": 8.808, "b": 5.219, "c": 8.109, "beta": 90.58}, "sites": [["Zr", "2a", 0, 0, 0], ["Zr", "2a", 0.0011, 0, 0.634], ["Zr", "2a", 0.3201, 0, 0.1569], ["Mn", "2a", 0.4856, 0, 0.8162], ["Mn", "2a", 0.6578, 0, 0.0685], ["Mn", "2a", 0.6614, 0, 0.5711], ["Mn", "2a", 0.833, 0, 0.3213], ["Mn", "4b", 0.0777, 0.2436, 0.3297], ["Mn", "4b", 0.2456, 0.2459, 0.819], ["Si", "2a", 0.3142, 0, 0.5162]], "relaxed_in": "r²SCAN", "starting_structure": "a calculated one from the Materials Project"}, "ground_state": {"method": "r²SCAN", "program": "dft", "energy_above_hull_meV_per_atom": 166, "magnetic_order": "antiferromagnetic"}, "notes_on_the_results": {"notes": ["The plasma frequency is 1.79 eV at 2° from the normal to the ab plane, 0.97 along b and 0.83 at 2° from a, with a root mean square of 1.27. On their own k-mesh, these sums have 0.55 states per eV and atom at the Fermi level.", "The resistivity times λ is 28.1 × 10⁻¹⁶ Ω m² along c, 60.1 along b and 81.2 along a, with a harmonic mean of 46.5.", "The remaining notes are on the crystal's structure and ground state.", "The crystal's relaxation began in space group P3m1 with 12 atoms in the primitive cell, and didn't keep that symmetry."]}, "run_times": {"this_property": ["r²SCAN single point with band energies, 14 runs (24 atoms, 240 k-points, spin-polarised): from 2.0 min (bands at 214 k-points) to 8.3 min (bands at 160 k-points) on 16 vCPUs, summing to 75 min.", "BoltzTraP2, band interpolation and Boltzmann transport, 4 runs (24 atoms, 28 bands): from 5 s (64 irreducible k-points) to 8 s (1,134 irreducible k-points) on 4 vCPUs (AMD EPYC), summing to 26 s.", "Together these used 20 vCPU-hours."]}}